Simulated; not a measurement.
{"formula": "InVBr2F", "space_group": "P4/mmm", "property": "relaxed structure and formation energy", "method": {"name": "r²SCAN+U (U = 1 eV on V)", "program": "dft", "known_error": "On oxides and halides with a U in our tests, it missed measured formation enthalpies by 0.03 eV per atom and volumes by 1% on average. Its competing phases and elements may have used any of our builds. Put on one zero, their energies agreed within 0.13 meV per atom in nine of ten, but about one magnetic run in fifty ended in another state."}, "notes": ["A learned potential took the relaxation's first steps, and DFT finished it. No distortion of lower symmetry was looked for, except any that an order of spins or orbitals brings, so the crystal may be unstable against one.", "The hull is built from a list of measured and predicted phases of these elements, in the same method. Most of those were relaxed by a learned potential and then loosely by DFT, which in a few left the potential's cell as it was.", "The energies of the metals with a U, and of O₂, F₂ and Cl₂, each have a shift that is fitted to measured formation enthalpies.", "In our tests on fluorides of Cr and Co, the method favoured the metal's higher valence by about 0.2 eV per metal atom, which bears on the energy above the hull.", "Our list of phases has no other structure of this formula, so none was compared.", "Its gap is called direct or indirect in the zone of the magnetic cell, which is twice as large as the crystal's primitive cell and folds its bands.", "In our tests on five chlorides and bromides, the gap in r²SCAN with a U was up to 1.5 eV too narrow. We have tested no fluoride, whose gap may be several eV too narrow.", "r²SCAN+U can choose the wrong magnetic order, or give one to a crystal that really has none."], "values": {"formation_energy_eV_per_atom": -1.474, "energy_above_hull_meV_per_atom": 96, "band_gap_eV": 1.3, "gap_is_direct": true, "least_direct_gap_eV": 1.3, "density_g_per_cm3": 4.81, "volume_Å3_per_atom": 23.79, "magnetic_order": "antiferromagnetic", "kind_of_order_is_decided_in_this_method": true, "net_moment_μB_per_formula_unit": 0.0, "dimensions_of_bonding": 3, "is_polar": false, "nearest_neighbours_Å": {"V–F": 2.03, "V–Br": 2.71, "In–Br": 3.38}, "neighbours": {"In": "8 Br at 3.38 Å [InBr₈ cube]", "V": "2 F at 2.03 Å (180° apart) and 4 Br at 2.71 Å [VF₂Br₄ octahedron]", "Br": "2 V at 2.71 Å (180° apart) and 4 In at 3.38 Å", "F": "2 V at 2.03 Å (180° apart)"}, "lowest_mixture_of_other_formulas": [{"formula": "InBr", "space_group": "Cmcm", "share_of_atoms": 0.4, "formation_energy_eV_per_atom": -0.765, "structure_is_from": "the Materials Project"}, {"formula": "VBr2", "space_group": "P-3m1", "share_of_atoms": 0.3, "formation_energy_eV_per_atom": -1.213, "structure_is_from": "the Materials Project"}, {"formula": "VF2", "space_group": "P4_2/mnm", "share_of_atoms": 0.3, "formation_energy_eV_per_atom": -2.998, "structure_is_from": "the Materials Project"}], "energy_above_that_mixture_meV_per_atom": 96}, "structure": {"cell": {"a": 5.41, "c": 4.063}, "sites": [["In", "1a", 0, 0, 0], ["V", "1d", 0.5, 0.5, 0.5], ["Br", "2e", 0, 0.5, 0.5], ["F", "1c", 0.5, 0.5, 0]], "relaxed_in": "r²SCAN+U (U = 1 eV on V)", "before_relaxation": {"source": "a calculated one from the Alexandria database", "space_group": "P4/mmm", "cell": {"a": 5.49, "c": 4.14}, "sites": [["In", "1a", 0, 0, 0], ["V", "1d", 0.5, 0.5, 0.5], ["Br", "2e", 0, 0.5, 0.5], ["F", "1c", 0.5, 0.5, 0]]}}, "notes_on_the_results": {"notes": ["Through its 8 Br, In shares faces with 2 In, edges with 4 In and 8 V, and corners with 8 In. Through its 4 Br and 2 F, V shares edges with 8 In, and corners with 6 V (V–F/Br–V 180°).", "The formation energy is relative to tetragonal In, V's fitted energy, solid Br₂ and F₂'s fitted energy.", "Occupations of the d shells' natural orbitals, out of 1 for each spin, with U = 1 eV on V: V, majority 0.99 × 3, 0.13, 0.12 and minority 0.11, 0.09, 0.04 × 2, 0.03."]}, "run_times": {"relaxation_and_ground_state": ["The learned potential PET-OMat, first guess at the structure, which DFT may not use (5 atoms): 10 s on 4 vCPUs (AMD EPYC).", "r²SCAN+U single point, 10 runs (spin-polarised): from 8 s (5 atoms, 72 k-points) to 19 s (10 atoms, 90 k-points, light settings) on 4 vCPUs (Intel Xeon), summing to 2.4 min.", "r²SCAN+U relaxation, 3 runs (5 atoms, spin-polarised): from 14 s (72 k-points, 5 steps) to 20 s (300 k-points, 2 steps) on 4 vCPUs (Intel Xeon), summing to 51 s.", "r²SCAN+U relaxation (10 atoms, 192 k-points, spin-polarised, 4 steps): 20 s on 16 vCPUs (Intel Xeon).", "r²SCAN+U single point (5 atoms, 144 k-points, light settings): 10 s on 4 vCPUs (Intel Xeon).", "r²SCAN+U single point with band energies (10 atoms, 192 k-points, bands at 34 k-points, spin-polarised): 12 s on 16 vCPUs (Intel Xeon).", "r²SCAN+U single point with band energies (10 atoms, 192 k-points, bands at 3 k-points, spin-polarised): 25 s on 4 vCPUs (Intel Xeon).", "Together these used 25 vCPU-minutes."]}}